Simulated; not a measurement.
{"formula": "LaCo6Ge4", "space_group": "P-6m2", "property": "orbital make-up of the electronic states", "method": {"name": "r²SCAN, with Löwdin's projections of the states", "program": "our DFT code", "known_error": "In our tests on 61 crystals, our DFT code and VASP agreed within 0.05 eV on a centre and 1 point on a share nine times in ten, but another choice of orbitals often changes a share by 10 to 60% of itself, and typically moves a centre by 0.1 eV, or by 0.3 for an early metal's d and 0.7 for a metal's p."}, "notes": ["Our DFT code projects the states on free atoms' orbitals, made orthogonal by Löwdin's method, and our own script averages over energy, so counts and shares are approximate.", "A shell's centre is the mean energy of the middle 80% of its filled states, over all its element's atoms, and its marks are the means around their 10% and 90% points. Its count includes its share of the bonds, so a formally empty shell has one too.", "Energies are from the Fermi level, and states are counted down to −12 eV, or −17 for La 5d, Ge 4s and Ge 4p. A shell may have gaps between its marks, so its centre is a mean and needn't be a level. Weight in a distant band can pull a mark far out, and the centre too.", "Densities of states are of both spins, and are converged to about 5%, except beside narrow peaks and in dips. Those at the Fermi level are averaged over about 0.1 eV, so beside a steep edge they take in its tail.", "The rest of the states lies in shells that aren't named, such as most elements' outer s, or in no orbital, as between the atoms. Most metals' empty p shells aren't projected on, so their neighbours' counts and shares take in part of that weight.", "The d shell of La is wide enough to take in part of the neighbours' states, so its weight in the filled states and at the Fermi level can be too high.", "The f shell of La is empty in the free atom, so its count is mixed in from other states, and its weight in the filled states and at the Fermi level depends much on the projection.", "The remaining notes are on the crystal's structure and ground state.", "r²SCAN puts the magnetic metals Cr, Fe and Co too low in energy beside many of their compounds, so one that has been made can seem unstable, most of all where that element is among its competing phases.", "r²SCAN can give a metal moments that are too large, or that the real one lacks, and can choose the wrong order."], "caution": "The crystal's structure or ground state is in some doubt; see the notes after the results.", "values": {"filled_shells": {"La 5d": {"electrons_per_atom": 2.5, "centre_eV": -2.91, "lower_mark_eV": -8.3, "upper_mark_eV": -0.6}, "La 4f": {"electrons_per_atom": 0.2, "centre_eV": -1.77, "lower_mark_eV": -5.2, "upper_mark_eV": -0.4}, "Co 3d": {"electrons_per_atom": 7.9, "centre_eV": -1.89, "lower_mark_eV": -3.8, "upper_mark_eV": -0.6}, "Ge 4s": {"electrons_per_atom": 1.4, "centre_eV": -9.27, "lower_mark_eV": -11.5, "upper_mark_eV": -4.7}, "Ge 4p": {"electrons_per_atom": 3.0, "centre_eV": -3.82, "lower_mark_eV": -7.4, "upper_mark_eV": -1.2}}, "states_at_the_fermi_level_per_eV_per_atom": 0.46, "mean_states_per_eV_per_atom_in_ranges_from_the_fermi_level": {"−1.5 to 0 eV": 1.37, "−0.3 to 0 eV": 0.61, "0 to 0.3 eV": 0.45, "0 to 1.5 eV": 0.56}, "shares_at_the_fermi_level_percent": {"Co 3d": 75, "Ge 4p": 12, "La 5d": 5, "Ge 4s": 2, "La 4f": 1, "the rest": 5}, "states_at_the_fermi_level_per_eV_per_atom_of_its_element": {"La 5d": 0.27, "La 4f": 0.052, "Co 3d": 0.64, "Ge 4s": 0.022, "Ge 4p": 0.15}}, "structure": {"cell": {"a": 6.806, "c": 3.825}, "sites": [["La", "1a", 0, 0, 0], ["Co", "3j", 0.5377, 0.4623, 0], ["Co", "3k", 0.2105, 0.7895, 0.5], ["Ge", "1c", "1/3", "2/3", 0], ["Ge", "3k", 0.8026, 0.1974, 0.5]], "relaxed_in": "r²SCAN", "starting_structure": "a guess, made by putting other elements into another crystal's structure, and relaxing or resizing it with learned potentials"}, "ground_state": {"method": "r²SCAN", "program": "our DFT code", "energy_above_hull_meV_per_atom": 81, "magnetic_order": "antiferromagnetic"}, "notes_on_the_results": {"notes": ["Within 1.5 eV of the Fermi level the density of states, per eV and atom and averaged over about 0.1 eV, is highest (1.97) at −1.45 eV. It stays above half of that from −2.68 to −0.38 eV, which reaches beyond those 1.5 eV. Within 1.5 eV of the Fermi level it is lowest (0.42) at +0.85 eV.", "The remaining notes are on the crystal's structure and ground state.", "A non-collinear magnetic order, of which none was calculated, is likely to be lower.", "In its magnetic order, a distortion strains the crystal by up to 0.3% and shifts atoms by up to 0.02 Å, which is averaged out in the structure that is given."]}, "run_times": {"this_property": ["Our DFT code, r²SCAN single point with density of states (22 atoms, 6×6×6 k-mesh, 1,210-point k-mesh for the density of states, spin-polarised): 7.2 min on 16 vCPUs (AMD EPYC)."]}}